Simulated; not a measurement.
{"formula": "CaFe2AsN", "space_group": "Cmcm", "property": "Bader charges", "method": {"name": "r²SCAN, with Bader's analysis of the density", "program": "our DFT code", "known_error": "In our tests on over 100 crystals, our DFT code's and VASP's mean charges of an element differed by 0.01 e in the median, and by about 0.3 e at most, in perchlorates, where our DFT code's match a calculation with all the electrons."}, "notes": ["A Bader charge is not an oxidation state: in a salt it's usually smaller, and in an alloy it also counts how the atoms share the space.", "Our own script averages the atoms' charges, and gives any maximum of the density on a bond between two like atoms of a non-metal or metalloid to those atoms.", "Electrons between the atoms, as in an electride, count as an atom's unless the density has a maximum there.", "The remaining notes are on the crystal's structure and ground state.", "r²SCAN can give a metal moments that are too large, or that the real one lacks, and can choose the wrong order."], "caution": "The crystal's structure or ground state is in some doubt; see the notes after the results.", "structure": {"cell": {"a": 3.627, "b": 10.995, "c": 7.214}, "sites": [["Ca", "4c", 0, 0.4635, 0.25], ["Fe", "8f", 0, 0.1623, 0.049], ["As", "4c", 0, 0.7349, 0.25], ["N", "4a", 0, 0, 0]], "relaxed_in": "r²SCAN", "starting_structure": "a calculated one from the Alexandria database"}, "values": {"mean_charges_e": {"Ca": 1.45, "Fe": 0.61, "As": -1.11, "N": -1.56}, "mean_basin_volumes_Å3": {"Ca": 12.2, "Fe": 12.1, "As": 21.1, "N": 14.5}}, "ground_state": {"method": "r²SCAN", "program": "our DFT code", "energy_above_hull_meV_per_atom": 0, "magnetic_order": "antiferromagnetic"}, "notes_on_the_results": {"notes": ["The remaining notes are on the crystal's structure and ground state.", "The ground state's bands, in r²SCAN, touch or overlap only slightly, and that functional can close a real gap."]}, "run_times": {"this_property": ["Our DFT code, r²SCAN single point with Bader charges (20 atoms, 300 k-points, spin-polarised): 92 s on 16 vCPUs (AMD EPYC)."]}}